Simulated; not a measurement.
{"formula": "C16H18BrNO2", "space_group": "P2_1", "property": "relaxed structure and formation energy", "method": {"name": "r²SCAN+rVV10", "program": "dft", "known_error": "On molecular and organic crystals with hydrogen in our tests, none with a Hubbard U, it put 14 formation energies 0.1 eV per atom below their measured enthalpies, and made volumes 5% too small, on average. Its competing phases and elements may have used any of our builds. Put on one zero, their energies agreed within 0.13 meV per atom in nine of ten, but about one magnetic run in fifty ended in another state."}, "notes": ["The hull is built from a list of measured and predicted phases of these elements, in the same method. Most of those were relaxed by a learned potential and then loosely by DFT, which in a few left the potential's cell as it was.", "The formation energy leaves out zero-point energy, which matters with so much hydrogen, and in our tests those of compounds rich in N–H bonds lay 0.06 to 0.19 eV per atom below their measured enthalpies.", "The cohesive energy is relative to free atoms, and not to free molecules.", "An organic compound can lie far above the hull and still keep, since its bonds change only over high barriers.", "The groups are judged by their atoms' distances, and leave out bonds to metals.", "A label such as C1 counts that element's sites, in the structure's order.", "The formation energy is relative to graphite, H₂ molecules, O₂ molecules, N₂ molecules and solid Br₂.", "Our list of phases has no other structure of this formula, so none was compared.", "In a crystal of molecules, the gap in r²SCAN+rVV10 was typically 35 to 45% narrower than by G₀W₀ in our tests."], "values": {"formation_energy_eV_per_atom": -0.181, "energy_above_hull_meV_per_atom": 166, "cohesive_energy_eV_per_atom": 4.85, "band_gap_eV": 4.26, "gap_is_direct": true, "least_direct_gap_eV": 4.26, "density_g_per_cm3": 1.57, "volume_Å3_per_atom": 9.39, "magnetic_order": "none", "covalent_groups_of_non_metals_per_formula_unit": {"C8H12N": 1, "C8H6BrO2": 1}, "dimensions_of_bonding": 0, "is_polar": true, "nearest_neighbours_Å": {"H–N": 1.04, "C–H": 1.08, "C–O": 1.25, "C–C": 1.39, "C–Br": 1.91}, "neighbours": {"C1, C2, C3, C7, C8, C9, C10, C11 and C13": "1 H at 1.08 to 1.09 Å and 2 C at 1.39 to 1.40 Å (C–C–C 119 to 122°)", "C4": "3 H at 1.09 Å and 1 C at 1.52 Å", "C5 and C15": "3 C at 1.39 to 1.50 Å", "C6": "1 H at 1.09 Å, 1 N at 1.49 Å and 2 C at 1.50 and 1.52 Å", "C12": "2 O at 1.25 and 1.27 Å (124° apart) and 1 C at 1.53 Å", "C14": "2 H at 1.09 and 1.10 Å (106° apart) and 2 C at 1.49 and 1.53 Å (C–C–C 115°)", "C16": "2 C at 1.39 Å (123° apart) and 1 Br at 1.91 Å", "H1, H2, H3, H4, H5, H6, H7, H8, H9, H10, H11, H12, H13, H17 and H18": "1 C at 1.08 to 1.10 Å", "H14": "1 N at 1.04 Å, facing 1 O at 1.68 Å (N–H···O 155°)", "H15 and H16": "1 N at 1.04 Å, facing 1 O at 1.75 to 1.77 Å (N–H···O 164 to 168°)", "O1 and O2": "1 C at 1.25 to 1.27 Å", "N": "3 H at 1.04 Å and 1 C at 1.49 Å", "Br": "1 C at 1.91 Å"}, "lowest_mixture_of_other_formulas": [{"formula": "C", "share_of_atoms": 0.355}, {"formula": "CH4", "space_group": "I-43m", "share_of_atoms": 0.329, "formation_energy_eV_per_atom": -0.258, "structure_is_from": "the Materials Project"}, {"formula": "H2O", "space_group": "R-3", "share_of_atoms": 0.158, "formation_energy_eV_per_atom": -1.067, "structure_is_from": "the Materials Project"}, {"formula": "NH4Br", "space_group": "P-43m", "share_of_atoms": 0.158, "formation_energy_eV_per_atom": -0.6, "structure_is_from": "the Materials Project"}], "energy_above_that_mixture_meV_per_atom": 166}, "structure": {"cell": {"a": 8.898, "b": 5.964, "c": 13.628, "beta": 99.42}, "sites": [["C", "2a", 0.0066, 0, 0.2178], ["C", "2a", 0.046, 0.8568, 0.2981], ["C", "2a", 0.0875, 0.1981, 0.2121], ["C", "2a", 0.0925, 0.8266, 0.5412], ["C", "2a", 0.1646, 0.9114, 0.3746], ["C", "2a", 0.1902, 0.7602, 0.4641], ["C", "2a", 0.2082, 0.252, 0.2868], ["C", "2a", 0.2284, 0.5761, 0.0468], ["C", "2a", 0.2455, 0.1097, 0.3683], ["C", "2a", 0.2938, 0.3748, 0.0242], ["C", "2a", 0.3101, 0.7236, 0.1144], ["C", "2a", 0.4207, 0.252, 0.6597], ["C", "2a", 0.4418, 0.3227, 0.0686], ["C", "2a", 0.4545, 0.336, 0.7673], ["C", "2a", 0.4589, 0.6764, 0.1602], ["C", "2a", 0.4787, 0.9742, 0.8652], ["H", "2a", 0.027, 0.3297, 0.4935], ["H", "2a", 0.0175, 0.2025, 0.6976], ["H", "2a", 0.0575, 0.3103, 0.1495], ["H", "2a", 0.0876, 0.4572, 0.8402], ["H", "2a", 0.1062, 0.7063, 0.6024], ["H", "2a", 0.1253, 0.9935, 0.5702], ["H", "2a", 0.1133, 0.6186, 0.0121], ["H", "2a", 0.1627, 0.5888, 0.4392], ["H", "2a", 0.2314, 0.2562, 0.9725], ["H", "2a", 0.2737, 0.4041, 0.2825], ["H", "2a", 0.2587, 0.8798, 0.1327], ["H", "2a", 0.3347, 0.159, 0.4286], ["H", "2a", 0.3457, 0.383, 0.7889], ["H", "2a", 0.3576, 0.6188, 0.5643], ["H", "2a", 0.3928, 0.8962, 0.5511], ["H", "2a", 0.4208, 0.7044, 0.4617], ["H", "2a", 0.4949, 0.1674, 0.0514], ["H", "2a", 0.4806, 0.9917, 0.2345], ["O", "2a", 0.3231, 0.3574, 0.6006], ["O", "2a", 0.4968, 0.0877, 0.635], ["N", "2a", 0.3524, 0.7506, 0.5134], ["Br", "2a", 0.274, 0.9007, 0.8093]], "relaxed_in": "r²SCAN+rVV10", "before_relaxation": {"source": "a measured one from the Crystallography Open Database", "space_group": "P2_1", "cell": {"a": 9.05, "b": 6.046, "c": 13.828, "beta": 100.17}, "sites": [["C", "2a", 0.0082, 0, 0.2195], ["C", "2a", 0.0461, 0.86, 0.2994], ["C", "2a", 0.0876, 0.1928, 0.214], ["C", "2a", 0.0979, 0.8313, 0.5426], ["C", "2a", 0.1635, 0.9115, 0.376], ["C", "2a", 0.1894, 0.7631, 0.4646], ["C", "2a", 0.2071, 0.2468, 0.2885], ["C", "2a", 0.2298, 0.5728, 0.0489], ["C", "2a", 0.2424, 0.1078, 0.3691], ["C", "2a", 0.2955, 0.3791, 0.0249], ["C", "2a", 0.3096, 0.7139, 0.1163], ["C", "2a", 0.4243, 0.2507, 0.6585], ["C", "2a", 0.4423, 0.329, 0.0682], ["C", "2a", 0.4556, 0.3295, 0.766], ["C", "2a", 0.4589, 0.6724, 0.1612], ["C", "2a", 0.4794, 0.9755, 0.8654], ["H", "2a", 0.0069, 0.3323, 0.4858], ["H", "2a", 0.0075, 0.2295, 0.698], ["H", "2a", 0.0615, 0.2869, 0.1605], ["H", "2a", 0.071, 0.4639, 0.8305], ["H", "2a", 0.1152, 0.728, 0.5961], ["H", "2a", 0.1278, 0.9766, 0.5664], ["H", "2a", 0.132, 0.6074, 0.0195], ["H", "2a", 0.1575, 0.6138, 0.4426], ["H", "2a", 0.2416, 0.2821, 0.9797], ["H", "2a", 0.2625, 0.3747, 0.2842], ["H", "2a", 0.2632, 0.8421, 0.133], ["H", "2a", 0.3204, 0.1461, 0.4196], ["H", "2a", 0.3602, 0.3609, 0.786], ["H", "2a", 0.3644, 0.6422, 0.5567], ["H", "2a", 0.3799, 0.8785, 0.542], ["H", "2a", 0.4081, 0.7236, 0.467], ["H", "2a", 0.487, 0.1983, 0.0527], ["H", "2a", 0.489, 0.9674, 0.2309], ["O", "2a", 0.3333, 0.3595, 0.5992], ["O", "2a", 0.4971, 0.0862, 0.6353], ["N", "2a", 0.3521, 0.7506, 0.5125], ["Br", "2a", 0.276, 0.9051, 0.8108]]}}, "measured": ["Measured at an unlisted temperature: a = 9.050 Å, b = 6.046 Å, c = 13.828 Å and β = 100.17° (Adalder and Dastidar, Crystal Growth & Design, 2014; COD 4510413). The relaxed volume is 4.2% smaller. In the measured cell, the relaxed fractional coordinates put every atom but H within 0.10 Å of its measured place, and every H within 0.23 Å. A measured place of H is often rough, above all where it was found with X-rays, which hardly see H and put it too near the atom that it is bonded to."], "notes_on_the_results": {"notes": ["DFT reaches this structure both by itself and after a learned potential has taken the relaxation's first steps. No distortion of lower symmetry was looked for, except any that an order of spins or orbitals brings, so the crystal may be unstable against one.", "The strongest bonds, judged by their lengths, form separate C₈H₁₂N and C₈H₆O₂Br groups, and the shortest contact between those is H–O at 1.68 Å. Between atoms other than H it is O–N at 2.66 Å.", "No moments survive from a start with parallel spins.", "The band gap is direct, at a point near k = (0.09, 0, −0.41). The conduction bands are as low at Γ, to within 0.01 eV. Here k is in the reciprocal axes of the conventional cell."]}, "run_times": {"relaxation_and_ground_state": ["The learned potential PET-MAD, first guess at the structure, which DFT may not use (76 atoms): 40 s on 4 vCPUs (Intel Xeon).", "r²SCAN+rVV10 single point, 2 runs (76 atoms, 18 k-points, spin-polarised): 15 to 17 s each on 16 vCPUs (AMD EPYC).", "r²SCAN+rVV10 relaxation, 4 runs (76 atoms): from 20 s (60 k-points, 2 steps) to 70 s (18 k-points, 13 steps) on 16 vCPUs, summing to 2.8 min.", "r²SCAN+rVV10 single point with band energies, 3 runs (76 atoms, 18 k-points): from 38 s (bands at 23 k-points) to 1.9 min (bands at 48 k-points) on 16 vCPUs (Intel Xeon), summing to 3.3 min.", "Together these used 1.8 vCPU-hours."]}}